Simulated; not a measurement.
{"formula": "YbBO3", "space_group": "R-3c", "property": "electric field gradients and quadrupole couplings", "method": {"name": "r²SCAN", "program": "dft", "known_error": "In our tests on 74 crystals, none a known magnet or with a U, 83 quadrupole couplings lay typically 10% from the measured ones, but small ones can be far off, and in four salts with nearly degenerate d orbitals Fe's Mössbauer splittings were mostly 1.6 to 3 times too large."}, "notes": ["The gradients are for atoms at rest. Vzz is the tensor's principal value of largest size. A coupling is the size of eQVzz/h, for the isotope's tabulated quadrupole moment Q (Stone, IAEA, INDC(NDS)-0833, 2021).", "Spin–orbit coupling is left out, which can move the gradients at and beside Yb. In our tests it moved some heavy elements' by next to nothing, and Bi's in Bi₂Se₃ by over half.", "The remaining notes are on the crystal's structure and ground state.", "The measured crystal that matches it was made under high pressure, and may be only metastable at normal pressure.", "A real form can lie above another if it is made at high pressure or temperature. DFT can also misrank two forms, as r²SCAN puts rutile above anatase, and hcp Co above bcc.", "r²SCAN binds trivalent Yb too weakly, by about 0.6 eV for each Yb atom beyond its usual error, and divalent YbCl₂ by 0.4, in our tests against measurement. It also puts Yb's filled 4f levels too high, which narrows the gap of a compound of divalent Yb or closes it.", "Beside the open 4f shell of trivalent Ce, Eu or Yb, the gap in r²SCAN usually opens at the 4f levels, and was 4 to 8 times too narrow in our tests on five oxides.", "r²SCAN can choose the wrong magnetic order, or give one to a crystal that really has none."], "caution": "Some of these results are doubtful; see the notes after them.", "values": {"sites": {"Yb": {"Vzz_1e21_V_per_m2": null}, "B": {"Vzz_1e21_V_per_m2": 2.73, "asymmetry": 0.0, "Vzz_axis": "along c", "isotope": "11B", "quadrupole_coupling_size_MHz": 2.67, "highest_NQR_line_MHz": 1.34}, "O": {"Vzz_1e21_V_per_m2": -5.74, "asymmetry": 0.86, "isotope": "17O", "quadrupole_coupling_size_MHz": 3.55, "highest_NQR_line_MHz": 0.962}}}, "structure": {"cell": {"a": 4.924, "c": 16.302}, "sites": [["Yb", "6b", 0, 0, 0], ["B", "6a", 0, 0, 0.25], ["O", "18e", 0.2798, 0, 0.25]], "relaxed_in": "r²SCAN", "starting_structure": "a measured one from the Crystallography Open Database"}, "ground_state": {"method": "r²SCAN", "program": "dft", "energy_above_hull_meV_per_atom": 35, "magnetic_order": "ferromagnetic", "kind_of_order_is_decided_in_this_method": false}, "notes_on_the_results": {"notes": ["In 10²¹ V/m², Vzz comes out as −9.09 (asymmetry 0.37) at Yb. That isn't given as a value, since the f shell may be partly filled, and this calculation can't be relied on for which of its orbitals are filled.", "By Löwdin's projections, B's p orbital along the axis of Vzz holds 0.50 electrons, and the two across it 0.64 each on average. These counts move charge from anions to cations, so they compare only between sites with like neighbours, and to about 0.03 electron. In our tests an imbalance of under 0.2 electron followed the gradient poorly.", "The gradients are those of the magnetic state, whose order, uneven filling of the orbitals or slight distortion can give a site a gradient or an asymmetry that the structure's symmetry forbids. Where it makes a site's atoms differ, the largest is given. Vzz runs from −5.74 to +5.19 at O. An NQR line leaves out the hyperfine field of that order, which would split it.", "Where the asymmetry is near 1, Vzz's sign and axis say little.", "The remaining notes are on the crystal's structure and ground state.", "The crystal lies 35 meV per atom above another structure of this formula, one built by analogy with a form of ErBO₃, in space group C2/c.", "The magnetic order is undecided, since the lowest states are too close to rank with confidence.", "A distortion to a lower symmetry strains the crystal by up to 0.8% and shifts atoms by up to 0.02 Å, which is averaged out in the structure that is given."]}, "run_times": {"this_property": ["r²SCAN single point with electric field gradients (10 atoms, 320 k-points, spin-polarised): 90 s on 16 vCPUs (AMD EPYC).", "r²SCAN single point (10 atoms, 320 k-points, spin-polarised): 86 s on 16 vCPUs (AMD EPYC).", "Together these used 47 vCPU-minutes."]}}